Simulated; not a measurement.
{"property": "hyperfine couplings of a paramagnetic defect, as ESR and ENDOR would see them", "host": "α-quartz SiO₂", "formula": "SiO2", "defect": "Ge on a site of Si next to S on a site of O", "symbol": "Ge_Si–S_O", "charge": -1, "spin_S": "1/2", "method": "Every coupling is calculated by DFT, and not measured, in the plane-wave PAW program VASP 6.6.1 (a patched build), with the tensors as in Szász, Hornos, Marsman and Gali (Phys. Rev. B 88, 075202). Each is under its method's name: the screened hybrid HSE06; DD-PBE0, an unscreened hybrid with a share of 1/ε∞ = 0.417 of exact exchange (with ε∞ from r²SCAN in our DFT code); the meta-GGA r²SCAN; or the GGA PBEsol. With less exact exchange a trapped carrier tends to spread further. The cell has 144 sites, on r²SCAN's lattice from our DFT code, with the Γ point alone, a cutoff of 400 eV and the PAW files Ge_d_GW, O, S_GW and Si_GW. The starting structure and the spin came from an earlier search over sites, shapes and spins, in r²SCAN and HSE06 in our DFT code. HSE06 relaxed it at that spin, aiming at forces under 0.05 eV/Å. Each method was then made self-consistent at that one structure and spin, from HSE06's orbitals. The contact term includes VASP's perturbative term for the core's polarisation at O, which VASP finds with a GGA's potential in every method. It leaves out the frozen core's polarisation at Ge, S and Si. The calculation is scalar-relativistic, with no spin–orbit coupling, and so has no g shift and no orbital term. It has no vibrations either. Nuclear spins, moments and abundances are from EasySpin's table, after Stone (IAEA INDC(NDS)-0658 and 0650).", "lab_check": "For nuclei other than transition-metal guests' own, the method passed its check against 73 measured couplings of 45 centres: HSE06's median error in a coupling's size was 7%, with 65 within 30%. DD-PBE0's was 7%, r²SCAN's 10% and PBEsol's 19%. HSE06's median error in 16 measured quadrupole couplings' sizes was 8%, and 58 of 71 centres had the point group of their source's model. Signs weren't checked, and many of the measured values were read from abstracts or from others' tables. Another 8 measured centres have no finished calculation.", "known_error": "In tests in HSE06 on a few centres, the largest coupling of the atom with the most spin changed by up to 7% in a cell twice as large (5 centres, in SiC, AlN, Si₃N₄ and HfO₂), by up to 3% with a higher cutoff and finer grids (9 centres), and by under 1% when relaxed further (10). In the first two of those tests, weaker couplings changed by up to 11% and 6%. All of those were at the Γ point. For five more centres in smaller cells of InGaZnO₄, In₂O₃ and ZnO, three of them at a mean-value point, the higher cutoff and finer grids changed none by over 4%. In narrower gaps the spin reaches further, and the errors are larger: for Se⁺ in Si, in PBEsol, 512 sites on a mesh changed the nearest Si's coupling by about 20%, and a weaker one by over a factor of two. Each PAW file was tested on a few small radicals or free ions, against all-electron X2C in PySCF in the same functional, with the coupling's operator by our own code. Each isotope below has VASP's error in a for the worst test with s-like spin, and for the worst with pure p or d spin, whose a comes from polarisation alone, where there was such a test. Those errors are percentages of the all-electron HSE06 value, and a positive one lies on the side away from zero. With p or d spin, much of r²SCAN's and PBEsol's difference from HSE06 in a is this error in the core's treatment, so b and the atoms' spins compare the functionals more fairly. The field gradients weren't tested in that way. Quadrupole couplings of B, Zn, Ga, Ge and In may be somewhat off. Searching 61 defects again, with three times the random moves, found a lower state at 7 of their 183 stable charges (4%).", "definitions": "Couplings are for H = S·A·I, with the state's whole spin S, and include the sign of the isotope's magnetic moment. The isotropic part a is the contact term. The axial part b is half of the dipolar principal value of largest size, so an axial tensor has a + 2b along its axis and a − b across it. At g = 2, 28.0 MHz splits a line by 1 mT. Vzz is the electric field gradient's principal value of largest size, and η is |Vxx − Vyy|/|Vzz|. In the methods other than HSE06, b and Vzz are from the principal values whose axes lie nearest to HSE06's. An atom's spin is the net spin, in electrons, of all the space that is nearer to it than to any other atom, so a vacancy's is shared among its neighbours. The parts by angular momentum are those within its PAW sphere, which misses much of a diffuse orbital and can take in some of a neighbour's. Places are in Å from the defect's middle. They and the axes are in the Cartesian frame of the primitive cell below. A small v is a vacancy.", "notes": ["The search met a lower state, at this charge or another, in which the host had rearranged further or another defect had formed. That state wasn't taken as a start."], "structure_in_HSE06": {"in_words": "One Ge lies on a 4-fold site of Si, with 3 O at 1.81 to 1.84 Å and 1 S at 2.39 Å. One S lies 0.93 Å from a 2-fold site of O, with 1 Si at 2.03 Å and 1 Ge at 2.39 Å. Those two atoms are 2.39 Å apart.", "atoms_as_element_x_y_z_spin": ["Ge 0.47 0.80 0.75 0.40", "S -0.47 -0.80 -0.75 0.31", "O -0.32 2.32 0.16 0.03", "O -0.68 0.37 2.09 0.01", "O 1.81 1.52 1.80 0.15", "Si 1.30 -1.72 -1.12 0.00", "O 0.88 -3.14 -1.76 0.01"]}, "spin_on_all_atoms_by_element": {"HSE06": {"Ge": 0.4, "O": 0.28, "S": 0.31, "Si": 0.02}, "DD-PBE0": {"Ge": 0.41, "O": 0.27, "S": 0.31, "Si": 0.01}, "r²SCAN": {"Ge": 0.39, "O": 0.28, "S": 0.31, "Si": 0.01}, "PBEsol": {"Ge": 0.37, "O": 0.3, "S": 0.3, "Si": 0.03}}, "isotopes": {"⁷³Ge": {"I": "9/2", "γ/2π_MHz/T": -1.49, "Q_barn": -0.19, "natural_abundance_percent": 7.73, "tests_on_radicals": {"with s-like spin": {"all_electron_a_in_HSE06_MHz": -209, "VASP's_error_percent": {"HSE06": -3, "r²SCAN": -4, "PBEsol": 0}}, "with pure p spin": {"all_electron_a_in_HSE06_MHz": -60.2, "VASP's_error_percent": {"HSE06": -12, "r²SCAN": -18, "PBEsol": 1}}, "VASP's_error_in_b_in_HSE06_percent": -1}}, "³³S": {"I": "3/2", "γ/2π_MHz/T": 3.272, "Q_barn": -0.0678, "natural_abundance_percent": 0.76, "tests_on_radicals": {"with s-like spin": {"all_electron_a_in_HSE06_MHz": 230, "VASP's_error_percent": {"HSE06": 1, "r²SCAN": -3, "PBEsol": 3}}, "with pure p spin": {"all_electron_a_in_HSE06_MHz": 34.3, "VASP's_error_percent": {"HSE06": -1, "r²SCAN": -18, "PBEsol": 18}}, "VASP's_error_in_b_in_HSE06_percent": 0}}, "¹⁷O": {"I": "5/2", "γ/2π_MHz/T": -5.774, "Q_barn": -0.0256, "natural_abundance_percent": 0.038, "tests_on_radicals": {"with s-like spin": {"all_electron_a_in_HSE06_MHz": -275, "VASP's_error_percent": {"HSE06": 3, "r²SCAN": 15, "PBEsol": 6}}, "with pure p spin": {"all_electron_a_in_HSE06_MHz": -58.8, "VASP's_error_percent": {"HSE06": 5, "r²SCAN": 69, "PBEsol": 19}}, "VASP's_error_in_b_in_HSE06_percent": 2}}, "²⁹Si": {"I": "1/2", "γ/2π_MHz/T": -8.465, "natural_abundance_percent": 4.6832, "tests_on_radicals": {"with s-like spin": {"all_electron_a_in_HSE06_MHz": -416, "VASP's_error_percent": {"HSE06": 1, "r²SCAN": -5, "PBEsol": 2}}, "with pure p spin": {"all_electron_a_in_HSE06_MHz": -145, "VASP's_error_percent": {"HSE06": 3, "r²SCAN": -15, "PBEsol": 8}}, "VASP's_error_in_b_in_HSE06_percent": -1}}}, "about_the_shells": "No symmetry was imposed on the runs. The approximate point group has those of the crystal's operations that keep the nearby atoms within 0.07 Å (0.2 Å in a flexible network, if its bonds match), and the main spins and their couplings within 15%, in HSE06 or on a mesh if one was run. Spins and tensors are averaged over it, since the supercell and its k-point often have less symmetry than the defect. Where they split like nuclei by more than that, the group found is too low. A shell is the nuclei of one element that lie about as far from the defect's middle and whose principal values match within about 5% of the largest, by symmetry or by chance. Its values are their mean, and its place, neighbours and axis are those of one of them. Only the defect's own atoms, those with the most spin and the most strongly coupled are given, and none that lies nearly as close to the defect's image in the next cell. The values are for one frozen structure, whose spin can be gathered on fewer atoms than ESR finds. A real centre that hops or tunnels between like distortions shows their average, and one on another of the host's sites may differ.", "approximate_point_group": "C1", "shells": [{"nucleus": "⁷³Ge", "count": 1, "role": "the defect's own and the one with the most spin in HSE06", "place_Å": "0.47 0.80 0.75", "neighbours": "3 O at 1.81 to 1.84 Å and 1 S at 2.39 Å", "spin_on_each_atom": {"HSE06": 0.4, "DD-PBE0": 0.412, "r²SCAN": 0.394, "PBEsol": 0.368}, "spin_in_its_sphere_in_HSE06": {"s": 0.195, "p": 0.085, "d": 0.01}, "isotropic_a_MHz": {"HSE06": -720, "DD-PBE0": -736, "r²SCAN": -711, "PBEsol": -684}, "axial_b_MHz": {"HSE06": -11.5, "DD-PBE0": -12.8, "r²SCAN": -11.2, "PBEsol": -9.04}, "principal_values_in_HSE06_MHz": [-743, -711, -706], "axis_of_b_in_HSE06": "0.73 -0.50 -0.45", "quadrupole_coupling_eQVzz/h_MHz": {"HSE06": 39.2, "DD-PBE0": 43.3, "r²SCAN": 37.9, "PBEsol": 31.8}, "η_in_HSE06": 0.9}, {"nucleus": "³³S", "count": 1, "role": "the defect's own", "place_Å": "-0.47 -0.80 -0.75", "from_the_nearest_atom_with_the_most_spin_Å": 2.39, "neighbours": "1 Si at 2.03 Å and 1 Ge at 2.39 Å", "spin_on_each_atom": {"HSE06": 0.306, "DD-PBE0": 0.307, "r²SCAN": 0.307, "PBEsol": 0.301}, "spin_in_its_sphere_in_HSE06": {"s": 0.014, "p": 0.194, "d": 0.004}, "isotropic_a_MHz": {"HSE06": 49.6, "DD-PBE0": 55.2, "r²SCAN": 60.0, "PBEsol": 46.2}, "axial_b_MHz": {"HSE06": 32.8, "DD-PBE0": 33.2, "r²SCAN": 32.2, "PBEsol": 31.5}, "principal_values_in_HSE06_MHz": [115, 16.9, 16.7], "axis_of_b_in_HSE06": "0.48 0.67 0.57", "quadrupole_coupling_eQVzz/h_MHz": {"HSE06": 20.4, "DD-PBE0": 20.4, "r²SCAN": 19.7, "PBEsol": 20.0}, "η_in_HSE06": 0.21}, {"nucleus": "¹⁷O", "count": 1, "place_Å": "1.81 1.52 1.80", "from_the_nearest_atom_with_the_most_spin_Å": 1.84, "neighbours": "1 Si at 1.59 Å and 1 Ge at 1.84 Å", "spin_on_each_atom": {"HSE06": 0.15, "DD-PBE0": 0.149, "r²SCAN": 0.154, "PBEsol": 0.151}, "spin_in_its_sphere_in_HSE06": {"s": 0.014, "p": 0.115}, "isotropic_a_MHz": {"HSE06": -126, "DD-PBE0": -131, "r²SCAN": -132, "PBEsol": -120}, "core's_part_of_a_in_HSE06_MHz": 18.3, "axial_b_MHz": {"HSE06": -24.1, "DD-PBE0": -24.3, "r²SCAN": -24.9, "PBEsol": -23.2}, "principal_values_in_HSE06_MHz": [-174, -102, -102], "axis_of_b_in_HSE06": "0.35 0.63 0.69", "quadrupole_coupling_eQVzz/h_MHz": {"HSE06": -4.51, "DD-PBE0": -4.58, "r²SCAN": -4.3, "PBEsol": -4.33}, "η_in_HSE06": 0.82}, {"nucleus": "¹⁷O", "count": 1, "place_Å": "-0.32 2.32 0.16", "from_the_nearest_atom_with_the_most_spin_Å": 1.81, "neighbours": "1 Si at 1.59 Å and 1 Ge at 1.81 Å", "spin_on_each_atom": {"HSE06": 0.029, "DD-PBE0": 0.027, "r²SCAN": 0.029, "PBEsol": 0.032}, "spin_in_its_sphere_in_HSE06": {"s": 0.004, "p": 0.02}, "isotropic_a_MHz": {"HSE06": -36.2, "DD-PBE0": -34.2, "r²SCAN": -37.3, "PBEsol": -40.6}, "core's_part_of_a_in_HSE06_MHz": 2.85, "axial_b_MHz": {"HSE06": -4.79, "DD-PBE0": -4.66, "r²SCAN": -4.88, "PBEsol": -4.87}, "principal_values_in_HSE06_MHz": [-45.8, -31.7, -31.2], "axis_of_b_in_HSE06": "0.74 -0.67 -0.04", "quadrupole_coupling_eQVzz/h_MHz": {"HSE06": -5.62, "DD-PBE0": -5.7, "r²SCAN": -5.37, "PBEsol": -5.37}, "η_in_HSE06": 0.35}, {"nucleus": "¹⁷O", "count": 1, "place_Å": "-0.68 0.37 2.09", "from_the_nearest_atom_with_the_most_spin_Å": 1.82, "neighbours": "1 Si at 1.58 Å and 1 Ge at 1.82 Å", "spin_on_each_atom": {"HSE06": 0.015, "DD-PBE0": 0.013, "r²SCAN": 0.014, "PBEsol": 0.018}, "spin_in_its_sphere_in_HSE06": {"s": 0.003, "p": 0.008}, "isotropic_a_MHz": {"HSE06": -28.7, "DD-PBE0": -25.6, "r²SCAN": -29.1, "PBEsol": -35.1}, "core's_part_of_a_in_HSE06_MHz": 0.84, "axial_b_MHz": {"HSE06": -2.33, "DD-PBE0": -2.23, "r²SCAN": -2.35, "PBEsol": -2.49}, "principal_values_in_HSE06_MHz": [-33.4, -26.5, -26.3], "axis_of_b_in_HSE06": "0.87 0.04 -0.49", "quadrupole_coupling_eQVzz/h_MHz": {"HSE06": -5.91, "DD-PBE0": -6.0, "r²SCAN": -5.69, "PBEsol": -5.65}, "η_in_HSE06": 0.36}, {"nucleus": "²⁹Si", "count": 1, "place_Å": "-2.18 0.56 2.55", "from_the_nearest_atom_with_the_most_spin_Å": 3.22, "neighbours": "4 O at 1.58 to 1.63 Å", "spin_on_each_atom": {"HSE06": 0.003, "DD-PBE0": 0.003, "r²SCAN": 0.003, "PBEsol": 0.004}, "spin_in_its_sphere_in_HSE06": {"s": 0.002, "p": 0.002}, "isotropic_a_MHz": {"HSE06": -16.4, "DD-PBE0": -14.2, "r²SCAN": -16.9, "PBEsol": -21.1}, "axial_b_MHz": {"HSE06": -0.85, "DD-PBE0": -0.81, "r²SCAN": -0.84, "PBEsol": -0.91}, "principal_values_in_HSE06_MHz": [-18.1, -15.6, -15.5], "axis_of_b_in_HSE06": "0.96 -0.13 -0.26"}, {"nucleus": "¹⁷O", "count": 1, "place_Å": "2.75 1.60 -1.67", "from_the_nearest_atom_with_the_most_spin_Å": 3.42, "neighbours": "2 Si at 1.61 Å", "spin_on_each_atom": {"HSE06": 0.017, "DD-PBE0": 0.017, "r²SCAN": 0.016, "PBEsol": 0.016}, "spin_in_its_sphere_in_HSE06": {"s": 0.001, "p": 0.003}, "isotropic_a_MHz": {"HSE06": -8.09, "DD-PBE0": -7.92, "r²SCAN": -9.57, "PBEsol": -9.08}, "core's_part_of_a_in_HSE06_MHz": 0.38, "axial_b_MHz": {"HSE06": -0.84, "DD-PBE0": -0.88, "r²SCAN": -0.97, "PBEsol": -0.74}, "principal_values_in_HSE06_MHz": [-9.78, -7.26, -7.23], "axis_of_b_in_HSE06": "-0.56 -0.38 0.74", "quadrupole_coupling_eQVzz/h_MHz": {"HSE06": -5.49, "DD-PBE0": -5.59, "r²SCAN": -5.25, "PBEsol": -5.22}, "η_in_HSE06": 0.19}, {"nucleus": "¹⁷O", "count": 1, "place_Å": "3.00 1.48 4.08", "from_the_nearest_atom_with_the_most_spin_Å": 4.24, "neighbours": "2 Si at 1.60 to 1.62 Å", "spin_on_each_atom": {"HSE06": 0.007, "DD-PBE0": 0.006, "r²SCAN": 0.008, "PBEsol": 0.009}, "spin_in_its_sphere_in_HSE06": {"s": 0.001, "p": 0.004}, "isotropic_a_MHz": {"HSE06": -6.66, "DD-PBE0": -5.8, "r²SCAN": -7.92, "PBEsol": -9.02}, "core's_part_of_a_in_HSE06_MHz": 0.7, "axial_b_MHz": {"HSE06": -1.11, "DD-PBE0": -1.02, "r²SCAN": -1.26, "PBEsol": -1.28}, "principal_values_in_HSE06_MHz": [-8.88, -5.62, -5.48], "axis_of_b_in_HSE06": "0.43 -0.22 0.87", "quadrupole_coupling_eQVzz/h_MHz": {"HSE06": -5.01, "DD-PBE0": -5.1, "r²SCAN": -4.78, "PBEsol": -4.74}, "η_in_HSE06": 0.39}], "agreement_between_methods": {"about": "Each is against HSE06. The overlap is 1 − Σ|s − s′|/Σ(|s| + |s′|) over all atoms, and is 1 where their spins are the same. The counts and the mean are over the shells above that have a principal value of 5 MHz or more in HSE06, and the mean is of the changes' sizes, in the principal value whose axis lies nearest to that of HSE06's largest.", "DD-PBE0": {"overlap_of_the_atoms'_spins": 0.99, "shells_with_the_same_sign_of_a": "8 of 8", "same_strongest_shell": true, "mean_change_in_the_largest_principal_value_percent": 6}, "r²SCAN": {"overlap_of_the_atoms'_spins": 0.99, "shells_with_the_same_sign_of_a": "8 of 8", "same_strongest_shell": true, "mean_change_in_the_largest_principal_value_percent": 7}, "PBEsol": {"overlap_of_the_atoms'_spins": 0.96, "shells_with_the_same_sign_of_a": "8 of 8", "same_strongest_shell": true, "mean_change_in_the_largest_principal_value_percent": 14}}, "host_crystal": {"space_group": "P3_221", "primitive_cell_Å": ["4.9192 0.0000 0.0000", "-2.4596 4.2602 0.0000", "0.0000 0.0000 5.4160"], "supercell_matrix": [[-2, 1, 0], [-2, -3, 0], [2, 1, 2]], "nearest_image_Å": 13}, "run_times": ["a rough start in PBEsol or PBEsol+U, an HSE06 relaxation, and the couplings in HSE06 and then in the three other methods, in VASP (144 atoms): 3,214 s on 16 vCPUs (AMD EPYC)."]}